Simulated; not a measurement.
{"formula": "V3Mo2Rh", "space_group": "P4/mmm", "property": "relaxed structure and formation energy", "method": {"name": "r²SCAN", "program": "dft", "known_error": "On alloys and other crystals with few anions or none in our tests, it missed measured formation enthalpies by 0.05 eV per atom and volumes by 1.5% on average. Its competing phases and elements may have used any of our builds. Put on one zero, their energies agreed within 0.13 meV per atom in nine of ten, but about one magnetic run in fifty ended in another state."}, "notes": ["A learned potential took the relaxation's first steps, and DFT finished it. No distortion of lower symmetry was looked for, except any that an order of spins or orbitals brings, so the crystal may be unstable against one.", "The hull is built from a list of measured and predicted phases of these elements, in the same method. Most of those were relaxed by a learned potential and then loosely by DFT, which in a few left the potential's cell as it was.", "In our tests the cohesive energies of 22 transition metals missed by 0.4 eV per atom on average, and a compound carries its elements' errors in proportion.", "The states at the Fermi level are averaged over about 0.1 eV.", "A label such as V1 counts that element's sites, in the structure's order.", "The formation energy is relative to bcc V, bcc Mo and fcc Rh.", "Our list of phases has no other structure of this formula, so none was compared."], "structure": {"cell": {"a": 3.045, "c": 9.112}, "sites": [["V", "1a", 0, 0, 0], ["V", "2g", 0, 0, 0.3279], ["Mo", "2h", 0.5, 0.5, 0.1699], ["Rh", "1d", 0.5, 0.5, 0.5]], "relaxed_in": "r²SCAN", "before_relaxation": {"source": "a calculated one from the Alexandria database", "space_group": "P4/mmm", "cell": {"a": 3.067, "c": 9.156}, "sites": [["V", "1a", 0, 0, 0], ["V", "2g", 0, 0, 0.3272], ["Mo", "2h", 0.5, 0.5, 0.1697], ["Rh", "1d", 0.5, 0.5, 0.5]]}}, "values": {"formation_energy_eV_per_atom": -0.22, "energy_above_hull_meV_per_atom": 41, "cohesive_energy_eV_per_atom": 5.34, "band_gap_eV": 0.0, "states_at_fermi_level_per_eV_per_atom": 0.71, "unenhanced_sommerfeld_coefficient_mJ_per_K2_per_mol_of_atoms": 1.67, "density_g_per_cm3": 8.8, "volume_Å3_per_atom": 14.08, "magnetic_order": "none", "dimensions_of_bonding": 3, "is_polar": false, "nearest_neighbours_Å": {"V–Mo": 2.59, "V–Rh": 2.66}, "neighbours": {"V1": "8 Mo at 2.65 Å and 6 V (2 at 2.99 and 4 at 3.05 Å)", "V2": "4 Mo at 2.59 Å, 4 Rh at 2.66 Å and 6 V (1 at 2.99, 4 at 3.05 and 1 at 3.14 Å)", "Mo": "8 V (4 at 2.59 and 4 at 2.65 Å), 1 Rh at 3.01 Å and 5 Mo (4 at 3.05 and 1 at 3.10 Å)", "Rh": "8 V at 2.66 Å, 2 Mo at 3.01 Å and 4 Rh at 3.05 Å"}, "lowest_mixture_of_other_formulas": [{"formula": "V6Mo5Rh", "space_group": "Immm", "share_of_atoms": 0.8, "formation_energy_eV_per_atom": -0.216, "structure_is_from": "Alexandria"}, {"formula": "VRh", "space_group": "Cmmm", "share_of_atoms": 0.2, "formation_energy_eV_per_atom": -0.442, "structure_is_from": "the Materials Project"}], "energy_above_that_mixture_meV_per_atom": 41}, "notes_on_the_results": {"notes": ["No lower state came from starting with parallel or opposed spins."]}, "run_times": {"relaxation_and_ground_state": ["The learned potential PET-OMat, first guess at the structure, which DFT may not use (6 atoms): 8 s on 4 vCPUs (AMD EPYC).", "r²SCAN single point, 19 runs: from 5 s (6 atoms, 384 k-points, light settings) to 33 s (12 atoms, 196 k-points, spin-polarised, light settings) on 4 vCPUs (AMD EPYC), summing to 4.8 min.", "r²SCAN relaxation (6 atoms, 432 k-points, 6 steps): 11 s on 4 vCPUs (AMD EPYC).", "r²SCAN single point with band energies (6 atoms, 486 k-points, bands at 234 k-points): 16 s on 4 vCPUs (AMD EPYC).", "Together these used 22 vCPU-minutes."]}}